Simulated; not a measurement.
{"material": "amorphous SiO₂/largely crystalline HfO₂ with an oxide layer of 50% Lu and 50% Pa", "family": "dipole layers between amorphous silica and largely crystalline hafnia", "design": {"dopant": "Lu", "codopant": "Pa", "share": 50}, "added_cations_1e14_per_cm2": {"Lu": 3.63, "Pa": 3.63}, "method": "Learned potentials made this structure. NEP89 quenched the two films, and PET-MAD relaxed them, and then, with every mass set to 25 u, melted the middle of the stack at 5000 K, held it at 3200 K for 4.5 ps, cooled it to 1400 K in 9 ps and then to 100 K, and relaxed it. r²SCAN at 500 eV (PAW, Γ point, dipole correction) then relaxed it for up to 12 steps, towards 0.12 eV/Å. Atoms tagged 0 stayed where the potentials put them, and those tagged 2 moved as one body. The undoped stacks' and crystalline oxides' values were calculated beforehand in the DFT code, with the same PAW files. A threshold shift is the vacuum step of a blank, which is the same stack with a layer of HfO₂, less this stack's.", "check_against_measurements": "This method missed its check: for six elements, differences between mean shifts were 0.32 V off, where 0.25 was allowed and predicting no change gives 0.44. That supports a large change's direction, and not its size. The other quantities are unchecked. No measured shift was compared for Lu. No measured shift was compared for Pa.", "limits": "There is no silicon channel, gate metal or fixed charge, and the layer was put at the interface by hand. The potentials have no explicit long-range electrostatics. PET-MAD's energies favour large dipoles more than r²SCAN's do, so it probably exaggerates differences between layers. The slab's free faces can set its gap. The melt's height is fixed by an assumed volume for each oxide, which the added thickness mostly repeats.", "note": "This is one small glass. Its step scatters from glass to glass by 0.6 to 1.2 V, depending on the layer, so only the mean of many is a prediction. A state's shares are as the DFT code divides it among the atoms, and another division would give other shares.", "zero_of_the_shifts": "The blank only adds HfO₂ to HfO₂, which should shift nothing, yet its vacuum step lies 0.26 ± 0.05 V from that of the stack with no layer, for an unknown cause. So the zero of these shifts is unsure by about that much, and those from the blank were mostly more negative than the measured ones.", "threshold_shift_of_all_cells_V": {"mean": 0.011, "standard_error": 0.061, "cells": 128, "mean_from_the_stack_with_no_layer": 0.276}, "r2SCAN": {"vacuum_step_hafnia_less_silica_eV": -2.414, "slab_gap_eV": 2.184, "highest_filled_state_shares": {"Si": 0.04, "O": 0.91, "Hf": 0.0, "Lu": 0.04, "Pa": 0.01}, "lowest_empty_state_shares": {"Si": 0.0, "O": 0.12, "Hf": 0.01, "Lu": 0.0, "Pa": 0.87}, "threshold_shift_V": 0.814, "largest_force_left_eV_per_angstrom": 0.179, "dopants": {"Lu": {"effective_coordination_number": 5.73, "oxygen_bond_angstrom": 2.22, "share_of_its_oxygens_on_Si": 0.42, "share_of_its_oxygens_on_Hf": 0.46}, "Pa": {"effective_coordination_number": 6.39, "oxygen_bond_angstrom": 2.245, "share_of_its_oxygens_on_Si": 0.25, "share_of_its_oxygens_on_Hf": 0.62}}, "Si_O_Si_bridges": 43, "oxygens_on_one_Si": 10, "O_O_bonds": 0}, "structure_from_the_learned_potentials": {"cell_angstrom": [10.5, 10.5, 29.0], "elements": "Si Si Si Si O Si O O O O O O O O Si O Si O O O O Si Si O Si O Si Si O Si O Si O O Si O O Si Si O Si O O O Si O Si O O O O O O O O Si O O O Si O O O O O O Si O O O Si O O O O Hf Hf Hf O O Hf O Hf O Hf O O Hf O O Hf Hf O O Hf Hf O O Hf Hf O O O O Hf O O Hf O Hf O O Hf O O O O O O O Hf O O O O Hf Hf O O O O O Hf Hf O O O O O O O O Hf Hf Lu O O Lu O O O O O Pa Lu Pa O O O Lu Pa O O O O O Pa O", "tags": "101101010100101010011001100100000010100100011100110111110010110101011110122222222111122111122121111111221112212121212212111211212211122212122222111111111111111111111111", "positions_angstrom": [[4.148, 3.432, 14.559], [0.029, 0.477, 6.083], [5.382, 6.581, 11.386], [2.947, 2.486, 11.943], [0.359, 4.674, 5.444], [8.49, 3.056, 11.24], [9.82, 3.483, 7.466], [7.131, 3.351, 11.975], [0.684, 6.24, 7.653], [3.876, 9.557, 10.438], [0.181, 1.954, 5.431], [3.672, 9.9, 7.735], [10.294, 7.26, 10.061], [10.15, 7.222, 5.454], [3.826, 2.17, 8.945], [7.643, 7.976, 5.532], [10.357, 6.024, 9.019], [6.54, 6.491, 7.331], [8.519, 3.264, 5.163], [4.936, 0.936, 8.967], [1.815, 8.094, 11.485], [5.299, 6.483, 8.342], [2.772, 0.63, 7.133], [7.868, 9.864, 12.739], [8.827, 10.306, 11.468], [7.267, 3.893, 7.385], [9.726, 9.904, 8.604], [4.856, 9.553, 11.731], [4.418, 3.445, 7.834], [9.18, 8.419, 5.959], [9.658, 9.838, 5.283], [4.358, 3.107, 6.264], [4.987, 6.878, 5.252], [2.139, 1.494, 8.362], [0.641, 4.352, 11.327], [1.559, 10.446, 6.291], [8.024, 7.24, 14.652], [0.732, 6.16, 6.023], [6.57, 6.749, 5.742], [5.288, 8.251, 8.683], [3.713, 6.039, 5.915], [9.44, 8.628, 7.578], [3.912, 6.239, 7.519], [3.668, 2.68, 10.463], [4.594, 9.709, 8.989], [2.591, 6.935, 13.778], [8.556, 4.02, 8.34], [9.779, 0.637, 7.527], [6.097, 5.974, 12.691], [1.272, 5.582, 12.146], [2.232, 6.563, 5.522], [8.838, 1.452, 11.682], [5.628, 5.949, 9.847], [10.157, 9.427, 11.758], [8.426, 3.096, 9.634], [0.526, 8.586, 10.672], [7.074, 5.351, 5.092], [8.817, 5.601, 8.663], [9.625, 4.062, 11.802], [9.993, 3.36, 5.854], [0.611, 4.787, 9.765], [2.899, 1.074, 12.677], [3.708, 4.437, 5.566], [0.638, 9.573, 9.37], [3.584, 1.677, 6.175], [1.443, 3.005, 11.619], [7.146, 3.866, 5.76], [3.639, 3.544, 13.022], [3.765, 6.394, 11.485], [8.622, 10.103, 9.822], [2.379, 6.748, 12.184], [5.812, 2.971, 5.53], [9.286, 0.43, 18.072], [0.715, 6.694, 23.855], [7.718, 6.694, 23.848], [4.218, 0.075, 22.378], [5.967, 2.74, 23.478], [7.717, 0.077, 22.379], [5.967, 4.21, 22.085], [9.47, 6.739, 21.892], [9.466, 2.739, 23.485], [9.82, 3.316, 18.973], [4.346, 9.468, 18.432], [7.715, 0.275, 20.239], [9.252, 6.601, 16.159], [5.968, 6.738, 21.892], [9.468, 4.21, 22.094], [0.73, 4.365, 17.946], [3.989, 4.859, 15.392], [4.194, 2.764, 20.175], [7.705, 9.434, 18.215], [7.718, 5.325, 22.375], [7.713, 3.887, 23.905], [0.785, 5.62, 20.2], [0.718, 5.327, 22.381], [7.84, 4.316, 18.325], [5.244, 7.397, 15.249], [9.324, 8.321, 17.216], [9.423, 1.826, 16.256], [2.536, 1.51, 19.8], [7.78, 2.564, 17.214], [0.033, 3.476, 16.344], [2.464, 1.491, 21.895], [2.466, 9.463, 22.094], [9.266, 1.586, 19.812], [0.642, 0.744, 20.219], [4.156, 5.593, 20.226], [0.715, 0.077, 22.381], [5.969, 1.487, 21.895], [5.996, 6.835, 19.714], [2.464, 6.741, 21.897], [6.109, 0.238, 18.345], [4.217, 5.326, 22.376], [9.503, 5.729, 18.12], [4.219, 6.692, 23.851], [7.958, 8.066, 19.696], [9.466, 9.462, 22.089], [4.218, 3.885, 23.903], [4.229, 0.229, 20.172], [5.968, 9.459, 22.088], [5.884, 1.682, 19.811], [7.832, 5.183, 16.314], [2.467, 0.09, 18.324], [0.717, 1.445, 23.856], [3.665, 2.117, 15.36], [9.584, 6.872, 19.827], [2.467, 2.739, 23.481], [5.664, 0.401, 14.397], [7.716, 9.136, 23.906], [0.714, 9.137, 23.906], [6.011, 5.278, 18.394], [4.288, 9.164, 13.222], [2.518, 6.908, 19.668], [2.466, 7.99, 23.482], [4.218, 9.134, 23.905], [0.717, 3.887, 23.908], [0.708, 8.115, 19.323], [7.717, 1.444, 23.855], [5.808, 3.261, 14.596], [4.216, 1.443, 23.85], [2.467, 4.212, 22.092], [9.467, 1.49, 21.898], [5.968, 7.988, 23.478], [9.466, 7.988, 23.478], [3.243, 0.078, 14.513], [2.047, 8.914, 15.565], [4.388, 10.248, 16.5], [6.882, 1.588, 13.012], [2.481, 5.576, 18.046], [0.492, 0.473, 16.11], [8.182, 1.591, 14.806], [5.984, 8.187, 18.16], [0.747, 6.307, 16.061], [2.873, 6.931, 15.775], [4.078, 4.18, 18.592], [5.924, 1.361, 16.263], [4.217, 8.041, 19.965], [5.717, 0.387, 11.724], [5.258, 2.538, 17.886], [6.323, 5.464, 14.705], [0.86, 9.493, 17.448], [7.242, 9.741, 16.17], [2.094, 3.014, 18.57], [7.835, 5.576, 20.198], [2.891, 8.034, 17.809], [5.816, 8.184, 11.507], [6.554, 8.808, 14.276], [7.477, 2.867, 19.82]]}, "structure_after_r2SCAN": {"cell_angstrom": [10.5, 10.5, 29.0], "elements": "Si Si Si Si O Si O O O O O O O O Si O Si O O O O Si Si O Si O Si Si O Si O Si O O Si O O Si Si O Si O O O Si O Si O O O O O O O O Si O O O Si O O O O O O Si O O O Si O O O O Hf Hf Hf O O Hf O Hf O Hf O O Hf O O Hf Hf O O Hf Hf O O Hf Hf O O O O Hf O O Hf O Hf O O Hf O O O O O O O Hf O O O O Hf Hf O O O O O Hf Hf O O O O O O O O Hf Hf Lu O O Lu O O O O O Pa Lu Pa O O O Lu Pa O O O O O Pa O", "tags": "101101010100101010011001100100000010100100011100110111110010110101011110122222222111122111122121111111221112212121212212111211212211122212122222111111111111111111111111", "positions_angstrom": [[4.078, 3.272, 14.482], [0.029, 0.477, 6.083], [5.226, 6.399, 11.307], [2.816, 2.435, 11.884], [0.359, 4.674, 5.444], [8.439, 2.99, 11.165], [9.82, 3.483, 7.466], [7.014, 3.258, 11.766], [0.684, 6.24, 7.653], [3.674, 9.433, 10.37], [0.181, 1.954, 5.431], [3.672, 9.9, 7.735], [10.286, 7.255, 10.044], [10.15, 7.222, 5.454], [3.794, 2.172, 8.936], [7.643, 7.976, 5.532], [10.35, 6.019, 9.002], [6.54, 6.491, 7.331], [8.519, 3.264, 5.163], [4.881, 0.916, 9.035], [1.769, 8.018, 11.504], [5.299, 6.483, 8.342], [2.772, 0.63, 7.133], [7.769, 9.763, 12.604], [8.804, 10.226, 11.431], [7.267, 3.893, 7.385], [9.726, 9.904, 8.604], [4.609, 9.404, 11.683], [4.418, 3.445, 7.834], [9.18, 8.419, 5.959], [9.658, 9.838, 5.283], [4.358, 3.107, 6.264], [4.987, 6.878, 5.252], [2.139, 1.494, 8.362], [0.532, 4.283, 11.286], [1.559, 10.446, 6.291], [7.774, 7.125, 14.522], [0.732, 6.16, 6.023], [6.57, 6.749, 5.742], [5.287, 8.24, 8.74], [3.713, 6.039, 5.915], [9.44, 8.628, 7.578], [3.912, 6.239, 7.519], [3.595, 2.696, 10.457], [4.548, 9.69, 9.008], [2.739, 6.68, 13.595], [8.556, 4.02, 8.34], [9.779, 0.637, 7.527], [5.888, 5.724, 12.588], [1.124, 5.514, 12.132], [2.232, 6.563, 5.522], [8.79, 1.385, 11.626], [5.644, 5.867, 9.799], [10.166, 9.411, 11.762], [8.471, 3.022, 9.574], [0.522, 8.569, 10.656], [7.074, 5.351, 5.092], [8.817, 5.601, 8.663], [9.524, 4.008, 11.793], [9.993, 3.36, 5.854], [0.564, 4.754, 9.746], [2.814, 1.013, 12.596], [3.708, 4.437, 5.566], [0.638, 9.582, 9.38], [3.584, 1.677, 6.175], [1.304, 2.914, 11.561], [7.146, 3.866, 5.76], [3.41, 3.49, 13.031], [3.602, 6.186, 11.205], [8.605, 10.042, 9.8], [2.306, 6.596, 12.042], [5.812, 2.971, 5.53], [9.522, 0.122, 17.615], [0.728, 6.597, 23.359], [7.731, 6.596, 23.352], [4.231, -0.022, 21.881], [5.98, 2.642, 22.982], [7.73, -0.02, 21.883], [5.98, 4.113, 21.589], [9.482, 6.641, 21.396], [9.479, 2.642, 22.988], [9.969, 3.278, 18.706], [4.346, 9.4, 18.006], [7.744, 0.161, 19.686], [9.197, 6.373, 15.82], [5.981, 6.64, 21.396], [9.481, 4.113, 21.598], [0.733, 4.312, 17.554], [4.006, 4.636, 15.424], [4.242, 2.679, 19.551], [7.719, 9.343, 17.881], [7.731, 5.228, 21.879], [7.726, 3.79, 23.409], [0.791, 5.544, 19.695], [0.73, 5.23, 21.884], [7.751, 4.128, 17.995], [5.086, 7.17, 15.1], [9.279, 8.054, 17.008], [9.565, 1.656, 15.841], [2.548, 1.456, 19.297], [8.206, 2.135, 17.23], [0.061, 3.315, 15.984], [2.477, 1.393, 21.399], [2.479, 9.366, 21.598], [9.303, 1.521, 19.262], [0.677, 0.632, 19.707], [4.166, 5.478, 19.724], [0.728, -0.02, 21.885], [5.982, 1.39, 21.399], [6.017, 6.788, 19.27], [2.476, 6.644, 21.401], [6.047, 0.23, 17.886], [4.23, 5.228, 21.88], [9.408, 5.544, 17.724], [4.232, 6.595, 23.354], [7.911, 7.967, 19.369], [9.479, 9.364, 21.593], [4.231, 3.787, 23.407], [4.241, 0.174, 19.722], [5.981, 9.362, 21.592], [5.95, 1.652, 19.357], [7.898, 4.823, 15.909], [2.53, 0.074, 17.815], [0.73, 1.347, 23.359], [3.698, 1.954, 15.335], [9.564, 6.803, 19.322], [2.48, 2.642, 22.985], [5.681, 0.312, 14.145], [7.729, 9.038, 23.409], [0.727, 9.04, 23.41], [6.05, 5.349, 17.872], [4.064, 9.126, 13.201], [2.539, 6.822, 19.265], [2.479, 7.892, 22.986], [4.231, 9.037, 23.408], [0.73, 3.79, 23.412], [0.711, 8.052, 18.994], [7.73, 1.347, 23.358], [5.723, 3.096, 14.336], [4.229, 1.345, 23.354], [2.48, 4.114, 21.596], [9.479, 1.393, 21.402], [5.98, 7.89, 22.982], [9.479, 7.891, 22.982], [2.933, 0.022, 14.479], [1.775, 8.64, 15.32], [4.458, 9.899, 16.025], [6.741, 1.438, 12.687], [2.509, 5.552, 17.599], [0.704, 0.4, 15.632], [8.022, 1.62, 14.622], [6.026, 8.174, 17.76], [0.679, 6.046, 15.78], [2.847, 6.778, 15.58], [4.156, 4.127, 17.989], [6.096, 1.291, 15.893], [4.247, 7.962, 19.541], [5.557, 0.168, 11.553], [5.843, 2.807, 17.481], [6.219, 5.313, 14.585], [0.828, 9.397, 17.154], [7.288, 9.7, 15.831], [2.158, 2.98, 18.07], [7.812, 5.46, 19.736], [2.822, 8.009, 17.493], [5.563, 8.007, 11.598], [6.312, 8.693, 14.142], [7.561, 2.799, 19.603]]}, "run_times": ["melt and quench of 2 cells with the learned potential PET-MAD, 64 runs (168 atoms): 2,762 to 5,632 s each on 4 vCPUs (AMD EPYC, Intel Xeon).", "r²SCAN relaxation, 128 runs (168 atoms): 359 to 2,607 s each on 16 vCPUs (AMD EPYC, Intel Xeon).", "HSE06 single point, 4 runs (168 atoms): 468 to 1,078 s each on 16 vCPUs (AMD EPYC, Intel Xeon)."]}